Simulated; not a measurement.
{"material": "amorphous Al₀.₅Y₀.₅O₁.₂₉N₀.₁₄ on Ge", "family": "amorphous insulators on silicon, germanium and other cubic channels", "design": {"channel": "Ge", "host": "Al", "guest": "Y", "share": 0.5, "nitrogen": 0.1}, "what": "one periodic stack of amorphous Al₀.₅Y₀.₅O₁.₂₉N₀.₁₄ and Ge(001), with two interfaces", "formula": "Al28Y28Ge88N10O85", "method": "A stack is periodic, with two abrupt interfaces on Ge(001), and has no native oxide, interlayer, hydrogen or fixed charge. The insulator has just enough extra anions to take the electrons of the faces' cut bonds. The insulator was melted and quenched between the faces by the learned potential PET-MAD, with every mass set to 25 u, under restraints that keep the channel whole, its back bonds free of anions, the anions apart and the film unpolarised. Then r²SCAN relaxed it for up to about eight steps at one k-point, with the channel's inner planes held, and lined up the two sides by the potentials at their atoms. The insulator's edges are medians over 6 cells of the glass alone, which PET-MAD quenched and r²SCAN relaxed. They are from PBE0 with 1/ε∞ of exact exchange, in one snapshot of PET-MAD's zero-point and 300 K vibrations. The channel's edges are HSE06's at r²SCAN's lattice, with the valence edge raised as spin–orbit coupling raises r²SCAN's. The code is our DFT code, but for the channel's lattice and spin–orbit shift and the glass's ε∞, which are VASP's.", "check_against_measurements": {"summary": "This method failed its check, against internal photoemission from one group on 12 channels and photoemission from seven groups on silicon. Between channels, a change in the insulator's conduction edge over the channel's valence edge was 0.68 eV off (root mean square), where 0.5 was allowed and predicting no change gives 0.70. A change of insulator was 0.69 eV off for electrons, against 0.64, and 0.87 for holes, against 0.92. Without silica, both were about twice as far off as predicting no change. Against internal photoemission, the conduction edges of insulators other than silica lay 0.5 eV too low on silicon, on average, and 0.5 eV too high on germanium. Barriers for holes were 0.7 eV too high on average, and Al₂O₃'s and HfO₂'s on silicon 0.9 to 2.3 eV too high. Nine of the alloy channels weren't compared, SiGe among them. The channel's gap, which the barrier for electrons subtracts, is unchecked, as are the density, the permittivity and the bonds.", "properties": {}}, "caveats": ["The potential feels no long-range field, and it sets where the ions near the interface end up, and so the interface's dipole. Melting eight pairs again in r²SCAN moved their mean barriers by up to 0.7 eV, and the standard errors leave that out.", "A stack has a gap if r²SCAN gives it over 0.3 eV at its one k-point. The others are averaged in, and the mean is unsound if they are the majority.", "By our own rule, a cell is partly crystallised if its cations' strongest Bragg peak is over half a perfect crystal's. Glassy ones have 0.15 to 0.4 of it, and some lie between.", "The hybrid's gaps of these glasses can miss those of real films by about 2 eV either way. Silica's is 9.9 eV against a measured 8.9 (Afanas'ev and Stesmans, 2000)."], "against_photoemission": "This very pair wasn't compared. In the check's Al₂O₃ on Ge, the insulator's conduction edge over the channel's valence edge is 0.58 eV above one group's measured value, and the barrier for holes is 0.48 eV above what follows from that group's gap of the insulator. Nitrogen moves the valence edge, and this design may miss by another amount.", "this_stack": {"electron_barrier_ev": 2.737, "hole_barrier_ev": 2.123, "r2scan_gap_at_one_k_point_ev": 0.399}, "mean_of_all_stacks": {"electron_barrier_ev": 2.642, "hole_barrier_ev": 2.221, "percent_with_a_gap": 60.0}, "partly_crystallised": false, "strongest_bragg_peak_of_the_cations": 0.152, "mean_atom_of_the_channel_faces": {"bonds_to_insulator_anions": 1.875, "bonds_to_insulator_cations": 0.0, "bonds_along_the_face": 0.0, "share_with_under_four_bonds": 0.125}, "largest_force_left_ev_angstrom": 0.303, "quench_ps": 13.8, "structure_from_learned_potential": {"lattice_angstrom": [[11.361, 0.0, 0.0], [0.0, 11.361, 0.0], [0.0, 0.0, 31.723]], "sites_fractional": [["Ge", 0.0044, 0.9721, 0.4505], ["Ge", 0.2689, 0.2875, 0.4443], ["Ge", 0.9657, 0.4586, 0.4489], ["Ge", 0.3157, 0.7782, 0.4627], ["Ge", 0.5595, 0.0693, 0.4614], ["Ge", 0.7613, 0.2565, 0.4467], ["Ge", 0.4876, 0.4839, 0.4402], ["Ge", 0.7888, 0.7654, 0.454], ["Ge", 0.1182, 0.3774, 0.4004], ["Ge", 0.3899, 0.129, 0.4077], ["Ge", 0.1491, 0.8573, 0.4091], ["Ge", 0.3733, 0.6372, 0.4043], ["Ge", 0.6316, 0.3689, 0.399], ["Ge", 0.8843, 0.1177, 0.4061], ["Ge", 0.6342, 0.8901, 0.4136], ["Ge", 0.8835, 0.624, 0.4042], ["Ge", 0.9997, 0.2446, 0.3582], ["Ge", 0.2556, 0.0009, 0.3626], ["Ge", 0.0082, 0.7529, 0.3602], ["Ge", 0.2508, 0.5066, 0.3587], ["Ge", 0.4992, 0.2499, 0.3571], ["Ge", 0.7525, 0.0003, 0.3608], ["Ge", 0.5084, 0.7582, 0.362], ["Ge", 0.7528, 0.5047, 0.3585], ["Ge", 0.125, 0.125, 0.3134], ["Ge", 0.375, 0.375, 0.3134], ["Ge", 0.125, 0.625, 0.3134], ["Ge", 0.375, 0.875, 0.3134], ["Ge", 0.625, 0.125, 0.3134], ["Ge", 0.875, 0.375, 0.3134], ["Ge", 0.625, 0.625, 0.3134], ["Ge", 0.875, 0.875, 0.3134], ["Ge", 0.0, 0.0, 0.2686], ["Ge", 0.25, 0.25, 0.2686], ["Ge", 0.0, 0.5, 0.2686], ["Ge", 0.25, 0.75, 0.2686], ["Ge", 0.5, 0.0, 0.2686], ["Ge", 0.75, 0.25, 0.2686], ["Ge", 0.5, 0.5, 0.2686], ["Ge", 0.75, 0.75, 0.2686], ["Ge", 0.125, 0.375, 0.2238], ["Ge", 0.375, 0.125, 0.2238], ["Ge", 0.125, 0.875, 0.2238], ["Ge", 0.375, 0.625, 0.2238], ["Ge", 0.625, 0.375, 0.2238], ["Ge", 0.875, 0.125, 0.2238], ["Ge", 0.625, 0.875, 0.2238], ["Ge", 0.875, 0.625, 0.2238], ["Ge", 0.0, 0.25, 0.1791], ["Ge", 0.25, 0.0, 0.1791], ["Ge", 0.0, 0.75, 0.1791], ["Ge", 0.25, 0.5, 0.1791], ["Ge", 0.5, 0.25, 0.1791], ["Ge", 0.75, 0.0, 0.1791], ["Ge", 0.5, 0.75, 0.1791], ["Ge", 0.75, 0.5, 0.1791], ["Ge", 0.125, 0.125, 0.1343], ["Ge", 0.375, 0.375, 0.1343], ["Ge", 0.125, 0.625, 0.1343], ["Ge", 0.375, 0.875, 0.1343], ["Ge", 0.625, 0.125, 0.1343], ["Ge", 0.875, 0.375, 0.1343], ["Ge", 0.625, 0.625, 0.1343], ["Ge", 0.875, 0.875, 0.1343], ["Ge", 0.0043, 0.0008, 0.0924], ["Ge", 0.2555, 0.2507, 0.0886], ["Ge", 0.0018, 0.5004, 0.0878], ["Ge", 0.2561, 0.7452, 0.0879], ["Ge", 0.5001, 0.9997, 0.087], ["Ge", 0.7459, 0.255, 0.0892], ["Ge", 0.5026, 0.5007, 0.088], ["Ge", 0.7458, 0.7499, 0.091], ["Ge", 0.1415, 0.3867, 0.044], ["Ge", 0.386, 0.135, 0.0411], ["Ge", 0.1391, 0.8886, 0.0484], ["Ge", 0.3937, 0.6344, 0.0412], ["Ge", 0.6338, 0.3845, 0.0412], ["Ge", 0.8802, 0.1295, 0.0512], ["Ge", 0.6171, 0.8603, 0.0437], ["Ge", 0.8702, 0.6291, 0.0466], ["Ge", 0.0245, 0.2374, 0.0093], ["Ge", 0.2382, 0.0283, 0.9976], ["Ge", 0.9857, 0.7812, 0.0127], ["Ge", 0.2849, 0.4942, 0.9947], ["Ge", 0.4991, 0.277, 0.9935], ["Ge", 0.7731, 0.9798, 0.0119], ["Ge", 0.5217, 0.7379, 0.9843], ["Ge", 0.7464, 0.5237, 0.9937], ["Y", 0.1323, 0.7152, 0.9167], ["Al", 0.2191, 0.17, 0.807], ["O", 0.0717, 0.0415, 0.4946], ["O", 0.2904, 0.4402, 0.5746], ["O", 0.9793, 0.3651, 0.8791], ["O", 0.1586, 0.5623, 0.6523], ["N", 0.3189, 0.0867, 0.8481], ["Y", 0.4304, 0.3453, 0.6154], ["O", 0.9771, 0.8103, 0.794], ["O", 0.7857, 0.533, 0.8659], ["Y", 0.6478, 0.2153, 0.7725], ["Al", 0.1862, 0.5068, 0.7032], ["Y", 0.0936, 0.4635, 0.8215], ["Y", 0.3537, 0.1588, 0.7113], ["Y", 0.1589, 0.0345, 0.8887], ["O", 0.3919, 0.5647, 0.7701], ["Al", 0.0156, 0.102, 0.5423], ["Y", 0.1197, 0.3733, 0.5463], ["Al", 0.8389, 0.035, 0.618], ["O", 0.5462, 0.9873, 0.8155], ["O", 0.7519, 0.0614, 0.6722], ["O", 0.6243, 0.6134, 0.9792], ["O", 0.3252, 0.9269, 0.5521], ["Y", 0.7076, 0.7014, 0.6868], ["Al", 0.246, 0.567, 0.6066], ["O", 0.9241, 0.0094, 0.7424], ["O", 0.2106, 0.2205, 0.6552], ["Y", 0.0963, 0.9584, 0.7693], ["O", 0.2346, 0.3256, 0.813], ["O", 0.2169, 0.1073, 0.7553], ["O", 0.7341, 0.048, 0.964], ["O", 0.1465, 0.143, 0.5686], ["O", 0.0293, 0.8714, 0.8963], ["Y", 0.795, 0.882, 0.7684], ["O", 0.5662, 0.3486, 0.5708], ["O", 0.7169, 0.7106, 0.8077], ["Al", 0.4297, 0.5637, 0.7158], ["O", 0.5322, 0.1773, 0.6505], ["Y", 0.0674, 0.687, 0.5202], ["O", 0.7497, 0.1299, 0.8855], ["Y", 0.4642, 0.8593, 0.7496], ["Y", 0.6015, 0.1638, 0.5577], ["O", 0.2102, 0.2634, 0.4953], ["Y", 0.3852, 0.5983, 0.8929], ["O", 0.1059, 0.113, 0.9904], ["N", 0.6681, 0.1757, 0.4833], ["Y", 0.4407, 0.6013, 0.5446], ["O", 0.0391, 0.5002, 0.4962], ["O", 0.6044, 0.4023, 0.7608], ["O", 0.373, 0.368, 0.978], ["Y", 0.7595, 0.4985, 0.7952], ["O", 0.9568, 0.245, 0.5406], ["O", 0.2756, 0.9945, 0.9461], ["Y", 0.6329, 0.3797, 0.8779], ["Y", 0.4286, 0.3946, 0.8006], ["N", 0.4832, 0.0456, 0.5095], ["Al", 0.0697, 0.2868, 0.6627], ["Y", 0.5764, 0.9738, 0.6564], ["O", 0.7781, 0.601, 0.6344], ["Y", 0.8994, 0.1986, 0.8338], ["O", 0.6439, 0.8586, 0.7239], ["N", 0.2182, 0.9664, 0.6314], ["N", 0.8334, 0.3861, 0.4686], ["O", 0.7978, 0.8817, 0.6153], ["Al", 0.2307, 0.8616, 0.5883], ["Al", 0.2239, 0.7473, 0.722], ["O", 0.5282, 0.2317, 0.8483], ["O", 0.5757, 0.9983, 0.8974], ["O", 0.1095, 0.5717, 0.573], ["O", 0.0814, 0.0987, 0.8232], ["O", 0.3778, 0.3887, 0.4613], ["O", 0.7851, 0.8959, 0.8615], ["O", 0.1876, 0.2294, 0.9102], ["O", 0.4373, 0.9925, 0.7042], ["O", 0.2665, 0.679, 0.504], ["Al", 0.9556, 0.8496, 0.5864], ["O", 0.5421, 0.5307, 0.4899], ["Al", 0.6815, 0.0154, 0.85], ["O", 0.2678, 0.8089, 0.7736], ["O", 0.9493, 0.2301, 0.6961], ["O", 0.9447, 0.5825, 0.7998], ["O", 0.8214, 0.4545, 0.7261], ["O", 0.8053, 0.4723, 0.9461], ["Al", 0.8922, 0.0861, 0.697], ["O", 0.5858, 0.56, 0.7046], ["O", 0.0071, 0.3442, 0.6159], ["O", 0.3331, 0.4446, 0.7019], ["Al", 0.6405, 0.1127, 0.926], ["N", 0.1366, 0.6199, 0.7424], ["O", 0.5731, 0.5197, 0.8321], ["O", 0.4154, 0.5559, 0.6234], ["O", 0.7524, 0.6864, 0.4999], ["O", 0.9291, 0.0024, 0.5708], ["O", 0.2597, 0.5625, 0.9455], ["Y", 0.9748, 0.605, 0.6222], ["O", 0.5755, 0.9771, 0.5855], ["Al", 0.4199, 0.7046, 0.643], ["O", 0.9791, 0.306, 0.9634], ["N", 0.7722, 0.1849, 0.605], ["Y", 0.721, 0.4992, 0.515], ["Al", 0.4537, 0.1175, 0.8188], ["Y", 0.374, 0.2446, 0.9], ["Al", 0.6845, 0.2216, 0.6554], ["Al", 0.9439, 0.3568, 0.7311], ["O", 0.5615, 0.7732, 0.6386], ["O", 0.9719, 0.0265, 0.6544], ["Al", 0.8789, 0.2936, 0.5854], ["O", 0.8846, 0.8853, 0.9855], ["O", 0.9823, 0.125, 0.8994], ["O", 0.3656, 0.1731, 0.5838], ["N", 0.5501, 0.2365, 0.9419], ["O", 0.7465, 0.3211, 0.8247], ["Y", 0.6939, 0.7604, 0.576], ["O", 0.4278, 0.4155, 0.8812], ["Al", 0.6966, 0.483, 0.6086], ["O", 0.8638, 0.7252, 0.7275], ["O", 0.3021, 0.724, 0.6022], ["O", 0.1278, 0.8649, 0.7092], ["O", 0.7068, 0.2557, 0.71], ["Al", 0.0876, 0.9169, 0.6589], ["Y", 0.8751, 0.9762, 0.9158], ["Al", 0.3158, 0.674, 0.7987], ["O", 0.97, 0.3333, 0.7851], ["O", 0.9035, 0.713, 0.5657], ["O", 0.5431, 0.7148, 0.8863], ["O", 0.0784, 0.3952, 0.7042], ["O", 0.2492, 0.5904, 0.8395], ["O", 0.0994, 0.8395, 0.5592], ["O", 0.0678, 0.6996, 0.9784], ["Al", 0.9882, 0.6796, 0.7578], ["O", 0.7626, 0.0715, 0.8038], ["O", 0.2977, 0.7809, 0.8932], ["Al", 0.2384, 0.116, 0.613], ["O", 0.6258, 0.5775, 0.5713], ["Al", 0.5852, 0.6744, 0.8345], ["O", 0.0185, 0.7928, 0.6348], ["Al", 0.4779, 0.9201, 0.5463], ["Y", 0.8843, 0.7216, 0.8491], ["Y", 0.4422, 0.8828, 0.872], ["O", 0.5218, 0.7742, 0.5404], ["Al", 0.8968, 0.4898, 0.9004], ["O", 0.4558, 0.7494, 0.8136], ["Al", 0.0405, 0.2624, 0.9158], ["Y", 0.2901, 0.0984, 0.522], ["N", 0.3738, 0.7142, 0.6993], ["O", 0.0005, 0.6012, 0.889], ["Al", 0.6717, 0.4164, 0.7087], ["N", 0.4493, 0.2032, 0.7699], ["O", 0.9176, 0.8499, 0.4738], ["O", 0.6554, 0.3889, 0.6511], ["O", 0.8111, 0.431, 0.5745]]}, "structure_after_r2scan": {"lattice_angstrom": [[11.361, 0.0, 0.0], [0.0, 11.361, 0.0], [0.0, 0.0, 31.723]], "sites_fractional": [["Ge", 0.9938, 0.9644, 0.4463], ["Ge", 0.2623, 0.2927, 0.4464], ["Ge", 0.9426, 0.45, 0.4459], ["Ge", 0.3056, 0.7594, 0.4696], ["Ge", 0.531, 0.0592, 0.4602], ["Ge", 0.7397, 0.2434, 0.4478], ["Ge", 0.4923, 0.4754, 0.4418], ["Ge", 0.7683, 0.77, 0.45], ["Ge", 0.1124, 0.3798, 0.4014], ["Ge", 0.3767, 0.1316, 0.4073], ["Ge", 0.1464, 0.8515, 0.4061], ["Ge", 0.3747, 0.6334, 0.4051], ["Ge", 0.6234, 0.3653, 0.3957], ["Ge", 0.8751, 0.1165, 0.4045], ["Ge", 0.6212, 0.8924, 0.4106], ["Ge", 0.8704, 0.6244, 0.4036], ["Ge", 0.9976, 0.2438, 0.3586], ["Ge", 0.2501, 0.9992, 0.3612], ["Ge", 0.0025, 0.7493, 0.3596], ["Ge", 0.2504, 0.5057, 0.3596], ["Ge", 0.4923, 0.2439, 0.3561], ["Ge", 0.7475, 0.9979, 0.3594], ["Ge", 0.5047, 0.7553, 0.361], ["Ge", 0.7489, 0.5013, 0.3574], ["Ge", 0.125, 0.125, 0.3134], ["Ge", 0.375, 0.375, 0.3134], ["Ge", 0.125, 0.625, 0.3134], ["Ge", 0.375, 0.875, 0.3134], ["Ge", 0.625, 0.125, 0.3134], ["Ge", 0.875, 0.375, 0.3134], ["Ge", 0.625, 0.625, 0.3134], ["Ge", 0.875, 0.875, 0.3134], ["Ge", 0.0, 0.0, 0.2686], ["Ge", 0.25, 0.25, 0.2686], ["Ge", 0.0, 0.5, 0.2686], ["Ge", 0.25, 0.75, 0.2686], ["Ge", 0.5, 0.0, 0.2686], ["Ge", 0.75, 0.25, 0.2686], ["Ge", 0.5, 0.5, 0.2686], ["Ge", 0.75, 0.75, 0.2686], ["Ge", 0.125, 0.375, 0.2238], ["Ge", 0.375, 0.125, 0.2238], ["Ge", 0.125, 0.875, 0.2238], ["Ge", 0.375, 0.625, 0.2238], ["Ge", 0.625, 0.375, 0.2238], ["Ge", 0.875, 0.125, 0.2238], ["Ge", 0.625, 0.875, 0.2238], ["Ge", 0.875, 0.625, 0.2238], ["Ge", 0.0, 0.25, 0.1791], ["Ge", 0.25, 0.0, 0.1791], ["Ge", 0.0, 0.75, 0.1791], ["Ge", 0.25, 0.5, 0.1791], ["Ge", 0.5, 0.25, 0.1791], ["Ge", 0.75, 0.0, 0.1791], ["Ge", 0.5, 0.75, 0.1791], ["Ge", 0.75, 0.5, 0.1791], ["Ge", 0.125, 0.125, 0.1343], ["Ge", 0.375, 0.375, 0.1343], ["Ge", 0.125, 0.625, 0.1343], ["Ge", 0.375, 0.875, 0.1343], ["Ge", 0.625, 0.125, 0.1343], ["Ge", 0.875, 0.375, 0.1343], ["Ge", 0.625, 0.625, 0.1343], ["Ge", 0.875, 0.875, 0.1343], ["Ge", 0.005, 0.999, 0.0905], ["Ge", 0.2545, 0.2506, 0.0882], ["Ge", 0.0031, 0.4993, 0.0885], ["Ge", 0.2503, 0.7507, 0.088], ["Ge", 0.4953, 0.0046, 0.0881], ["Ge", 0.7461, 0.2522, 0.0886], ["Ge", 0.5064, 0.4957, 0.0873], ["Ge", 0.7529, 0.7424, 0.0922], ["Ge", 0.1328, 0.3785, 0.0428], ["Ge", 0.3819, 0.1355, 0.0394], ["Ge", 0.1349, 0.8847, 0.0435], ["Ge", 0.368, 0.6163, 0.0426], ["Ge", 0.6295, 0.3743, 0.0385], ["Ge", 0.8772, 0.1262, 0.0482], ["Ge", 0.629, 0.8731, 0.0493], ["Ge", 0.8759, 0.6262, 0.0457], ["Ge", 0.0182, 0.2322, 0.0056], ["Ge", 0.2378, 0.0279, 0.9954], ["Ge", 0.9867, 0.7719, 0.0071], ["Ge", 0.2717, 0.4791, 0.9924], ["Ge", 0.4932, 0.2694, 0.9893], ["Ge", 0.776, 0.9743, 0.0081], ["Ge", 0.5396, 0.7107, 0.0119], ["Ge", 0.7501, 0.5157, 0.9966], ["Y", 0.1093, 0.6729, 0.9054], ["Al", 0.1761, 0.1337, 0.8056], ["O", 0.0541, 0.0293, 0.4924], ["O", 0.2554, 0.4104, 0.5739], ["O", 0.9407, 0.3132, 0.8754], ["O", 0.127, 0.5271, 0.6479], ["N", 0.2828, 0.0457, 0.8423], ["Y", 0.3778, 0.3216, 0.6213], ["O", 0.938, 0.7705, 0.7921], ["O", 0.7477, 0.4748, 0.8678], ["Y", 0.6071, 0.1813, 0.7693], ["Al", 0.1478, 0.4746, 0.6994], ["Y", 0.048, 0.421, 0.8212], ["Y", 0.3017, 0.1172, 0.7097], ["Y", 0.13, 0.9834, 0.8848], ["O", 0.3445, 0.5249, 0.7691], ["Al", 0.983, 0.0794, 0.5397], ["Y", 0.084, 0.3507, 0.5464], ["Al", 0.8047, 0.0103, 0.6141], ["O", 0.506, 0.9443, 0.8106], ["O", 0.7167, 0.0322, 0.6679], ["O", 0.6342, 0.6245, 0.9821], ["O", 0.2828, 0.903, 0.5473], ["Y", 0.6694, 0.6688, 0.6868], ["Al", 0.2153, 0.5463, 0.6027], ["O", 0.8838, 0.9708, 0.7402], ["O", 0.1768, 0.1971, 0.6526], ["Y", 0.0552, 0.9182, 0.768], ["O", 0.1904, 0.29, 0.8081], ["O", 0.1707, 0.0702, 0.7538], ["O", 0.7051, 0.0073, 0.9604], ["O", 0.1116, 0.1271, 0.5658], ["O", 0.9716, 0.8079, 0.8878], ["Y", 0.754, 0.8472, 0.7701], ["O", 0.4969, 0.3355, 0.5689], ["O", 0.6787, 0.6633, 0.8097], ["Al", 0.3909, 0.5315, 0.7152], ["O", 0.5048, 0.1472, 0.6392], ["Y", 0.0398, 0.6672, 0.5182], ["O", 0.7185, 0.0939, 0.8822], ["Y", 0.4281, 0.8287, 0.7476], ["Y", 0.5413, 0.1425, 0.5635], ["O", 0.1944, 0.2579, 0.4948], ["Y", 0.367, 0.5226, 0.891], ["O", 0.1057, 0.1111, 0.989], ["N", 0.6364, 0.1669, 0.4807], ["Y", 0.439, 0.5093, 0.5455], ["O", 0.9865, 0.4854, 0.4985], ["O", 0.5625, 0.3703, 0.7602], ["O", 0.3846, 0.3804, 0.9732], ["Y", 0.7196, 0.463, 0.7943], ["O", 0.9205, 0.2204, 0.5353], ["O", 0.2827, 0.0099, 0.9432], ["Y", 0.5991, 0.324, 0.8729], ["Y", 0.3838, 0.3513, 0.7982], ["N", 0.449, 0.0239, 0.5065], ["Al", 0.0304, 0.2545, 0.6606], ["Y", 0.5408, 0.9447, 0.654], ["O", 0.7602, 0.5666, 0.6394], ["Y", 0.8625, 0.1597, 0.8298], ["O", 0.607, 0.8275, 0.7232], ["N", 0.1811, 0.9453, 0.6288], ["N", 0.8069, 0.3801, 0.464], ["O", 0.763, 0.8576, 0.6085], ["Al", 0.194, 0.839, 0.5864], ["Al", 0.1868, 0.7143, 0.7206], ["O", 0.5075, 0.1718, 0.8418], ["O", 0.5324, 0.9751, 0.8943], ["O", 0.0803, 0.5482, 0.5699], ["O", 0.0422, 0.0569, 0.8225], ["O", 0.3723, 0.3934, 0.4651], ["O", 0.738, 0.8625, 0.8542], ["O", 0.1596, 0.1896, 0.901], ["O", 0.4029, 0.9615, 0.7009], ["O", 0.2217, 0.6532, 0.4957], ["Al", 0.9138, 0.8211, 0.5831], ["O", 0.5647, 0.5027, 0.4895], ["Al", 0.6372, 0.9891, 0.8457], ["O", 0.2304, 0.7703, 0.7728], ["O", 0.9103, 0.1964, 0.6945], ["O", 0.9052, 0.5421, 0.7971], ["O", 0.7814, 0.4145, 0.7265], ["O", 0.8103, 0.4698, 0.9499], ["Al", 0.8549, 0.0505, 0.695], ["O", 0.5468, 0.5255, 0.7032], ["O", 0.9736, 0.3067, 0.6125], ["O", 0.2982, 0.4139, 0.6963], ["Al", 0.6133, 0.0788, 0.924], ["N", 0.0923, 0.5887, 0.7365], ["O", 0.5235, 0.4834, 0.8369], ["O", 0.3828, 0.5322, 0.6186], ["O", 0.7233, 0.7052, 0.4971], ["O", 0.8975, 0.9784, 0.5672], ["O", 0.2399, 0.544, 0.9435], ["Y", 0.9478, 0.5817, 0.6215], ["O", 0.5332, 0.9396, 0.5819], ["Al", 0.3832, 0.6782, 0.6411], ["O", 0.9693, 0.2867, 0.9577], ["N", 0.7357, 0.1585, 0.6008], ["Y", 0.7488, 0.5173, 0.5171], ["Al", 0.4144, 0.075, 0.8119], ["Y", 0.347, 0.1699, 0.898], ["Al", 0.6522, 0.1943, 0.6513], ["Al", 0.9076, 0.3223, 0.7298], ["O", 0.5267, 0.7446, 0.637], ["O", 0.936, 0.9985, 0.6516], ["Al", 0.8444, 0.2635, 0.5815], ["O", 0.8799, 0.8751, 0.9824], ["O", 0.9547, 0.0744, 0.9025], ["O", 0.3302, 0.1461, 0.582], ["N", 0.5358, 0.2131, 0.9385], ["O", 0.712, 0.2811, 0.8192], ["Y", 0.6383, 0.7502, 0.5725], ["O", 0.3866, 0.3451, 0.8746], ["Al", 0.68, 0.4621, 0.61], ["O", 0.8197, 0.6891, 0.7278], ["O", 0.2604, 0.7047, 0.6042], ["O", 0.0973, 0.8368, 0.7064], ["O", 0.6574, 0.2232, 0.7063], ["Al", 0.0528, 0.8901, 0.6565], ["Y", 0.8377, 0.9307, 0.9096], ["Al", 0.2853, 0.641, 0.7995], ["O", 0.9372, 0.2932, 0.7831], ["O", 0.8682, 0.677, 0.5618], ["O", 0.4888, 0.677, 0.8869], ["O", 0.0391, 0.3632, 0.7013], ["O", 0.2243, 0.5702, 0.8449], ["O", 0.0616, 0.816, 0.5576], ["O", 0.0548, 0.6936, 0.9686], ["Al", 0.9468, 0.6413, 0.7555], ["O", 0.721, 0.0392, 0.7996], ["O", 0.2294, 0.8124, 0.8884], ["Al", 0.2009, 0.0926, 0.6102], ["O", 0.614, 0.5551, 0.5713], ["Al", 0.5452, 0.6376, 0.8361], ["O", 0.9802, 0.7687, 0.632], ["Al", 0.4356, 0.8902, 0.5411], ["Y", 0.8526, 0.6823, 0.8476], ["Y", 0.4036, 0.8487, 0.8684], ["O", 0.4743, 0.7416, 0.5354], ["Al", 0.8702, 0.4442, 0.8991], ["O", 0.4247, 0.714, 0.8109], ["Al", 0.0143, 0.2159, 0.9119], ["Y", 0.2544, 0.0803, 0.5191], ["N", 0.3381, 0.6816, 0.698], ["O", 0.9772, 0.5456, 0.8805], ["Al", 0.632, 0.3834, 0.7074], ["N", 0.4058, 0.1675, 0.7652], ["O", 0.9008, 0.8491, 0.4675], ["O", 0.6246, 0.3615, 0.648], ["O", 0.7864, 0.4059, 0.574]]}, "definitions": "The barrier for holes is the channel's valence edge less the insulator's, and that for electrons is the insulator's conduction edge less the channel's. By our own rule, the glass's valence edge passes over one filled level for every 20 anions, which in oxides usually puts it 0.2 to 0.7 eV under the highest, and with nitrogen can put it further. Its conduction edge passes over up to as many empty levels that are spread over fewer than ten atoms.", "run_times": ["r²SCAN and HSE06 on the channel's crystal in our DFT code (8 atoms): 44 s on 16 vCPUs (Intel Xeon).", "melt, quench and vibrations of the glass with PET-MAD, 6 runs (112 atoms): 2,210 to 2,856 s each on 4 vCPUs (AMD EPYC).", "r²SCAN relaxation of the glass in our DFT code, 6 runs (112 atoms): 178 to 834 s each on 16 vCPUs (AMD EPYC, Intel Xeon).", "levels of the glass in our DFT code, once with HSE06 and twice with dielectric-dependent PBE0, 6 runs (112 atoms): 197 to 397 s each on 16 vCPUs (AMD EPYC, Intel Xeon).", "melt and quench of the insulator on the channel with PET-MAD, 10 runs (239 atoms): 533 to 1,146 s each on 16 vCPUs (AMD EPYC, Intel Xeon).", "r²SCAN relaxation of the stack in our DFT code, 10 runs (239 atoms): 267 to 587 s each on 16 vCPUs (AMD EPYC, Intel Xeon)."]}